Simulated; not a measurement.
{"formula": "TlScIn2Br6", "space_group": "R-3", "property": "effective masses", "method": {"name": "r²SCAN+rVV10 without spin–orbit coupling or phonons, as the bare bands' conductivity masses, averaged over each edge's carriers at 300 K", "program": "The DFT code and BoltzTraP2 26.3.1", "known_error": "We have no test on bands as narrow as its holes', whose masses depend strongly on the functional, and whose real carriers often hop as small polarons, while in our tests the electrons' masses of 12 semiconductors were 8% off HSE06's."}, "notes": ["A carrier's mass is the harmonic mean over directions.", "The distance to the next band is the least at one k-point, among the states within 0.1 eV of the edge.", "Spin–orbit coupling on its heavy atoms can change the masses markedly.", "Coordinates of k are in the reciprocal axes of the conventional cell.", "The remaining notes are on the crystal's structure and ground state.", "The gap of a halide in r²SCAN+rVV10 is typically 25 to 35% too narrow, by our tests."], "caution": "Some of these results are doubtful; see the notes after them.", "values": {"electron_mass_mₑ": 1.2, "electron_masses_by_direction_mₑ": {"in the ab plane": 1.4, "along c": 0.91}, "electron_density_of_states_mass_mₑ": 1.1, "effective_density_of_conduction_states_at_300_K_per_cm3": 3e+19, "conduction_bottom_at": "zone-boundary point k = (0, 0, 1.5)", "distance_to_the_next_conduction_band_eV": 0.18, "hole_mass_mₑ": 3.9, "hole_masses_by_direction_mₑ": {"in the ab plane": 2.9, "along c": 12}, "hole_density_of_states_mass_mₑ": 7.1, "effective_density_of_valence_states_at_300_K_per_cm3": 4.7e+20, "valence_top_at": "near k = (0, 0, 0.83)", "distance_to_the_next_valence_band_eV": 0.03}, "structure": {"cell": {"a": 8.406, "c": 16.696}, "sites": [["Tl", "3a", 0, 0, 0], ["Sc", "3b", 0, 0, 0.5], ["In", "6c", 0, 0, 0.2636], ["Br", "18f", 0.0349, 0.2706, 0.5923]], "relaxed_in": "r²SCAN+rVV10", "starting_structure": "a calculated one from the Alexandria database"}, "ground_state": {"method": "r²SCAN+rVV10", "program": "dft", "energy_above_hull_meV_per_atom": 39, "magnetic_order": "none"}, "notes_on_the_results": {"notes": ["HSE06 puts the valence top at zone-boundary point k = (0, 0, 1.5), so the holes' masses may differ from these.", "The remaining notes are on the crystal's structure and ground state.", "The crystal's relaxation moved far from the starting structure.", "The crystal's relaxation began in space group R3 with 10 atoms in the primitive cell, and ended within 0.03 Å of the higher symmetry of space group R-3."]}, "run_times": {"this_property": ["r²SCAN+rVV10 single point with band energies, 2 runs (10 atoms, 3×3×3 k-mesh): 10 s (bands at 1 k-point) and 18 s (bands at 30 k-points) on 4 vCPUs (Intel Xeon).", "r²SCAN+rVV10 single point with band energies, 4 runs (10 atoms, 3×3×3 k-mesh): from 13 s (bands at 216 k-points) to 54 s (bands at 320 k-points) on 16 vCPUs (Intel Xeon), summing to 1.8 min.", "BoltzTraP2, band interpolation and Boltzmann transport (10 atoms, 6 bands, 485 irreducible k-points): 4 s on 4 vCPUs (AMD EPYC).", "Together these used 31 vCPU-minutes."]}}